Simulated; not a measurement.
{"fragment": "SiH3SiH2", "formula": "Si2H5", "covered_by": "F*, 12 in the cell, or 11.6 a nm²", "face": "Ir(111)", "about": "Part of a network of reactions for the thermal atomic layer deposition of Ir on itself. The slab was cut from the crystal at rev-vdW-DF2's lattice (a = 3.859 Å), and is 11.1 Å thick, with its lowest 67% of atoms held. In rev-vdW-DF2's tests of this slab with Cl, CO and an adatom, a finer k-mesh than the energies' moved an energy of adsorption by up to 0.02 eV (1.0%), a wider cell (where the site was the same) by 0.05 eV (2.3%), and more held layers by 0.06 eV (2.9%), where the percentages are of those energies' mean size.", "method": "Plane-wave PAW DFT in our DFT code. rev-vdW-DF2 made the structures and vibrations, from starts that learned potentials proposed, and r²SCAN+rVV10, optB88-vdW and RPBE are single points on those structures. optB88-vdW is close kin to rev-vdW-DF2, so their agreement shows little. RPBE has no dispersion, so it binds large fragments too weakly, to the slab and to each other. A star marks what is adsorbed. Energies are electronic, with no zero-point energy unless they say so. PET-MAD ran with D3 dispersion. The slab is Ir96, with its lowest 64 atoms held, in a cell of 1.03 nm² by 27.5 Å, with a dipole correction. Its k-mesh is 2×2 shifted for structures and 3×3 shifted for energies, which are extrapolated from a Gaussian smearing of 0.2 eV. Each energy had a search for lower electronic states. rev-vdW-DF2's also tested for a magnet, and the other methods have spin only where it found one. In a bond or a structure the slab's atoms are marked (s) and the layer's (l), and z is from the slab's highest atom under the layer alone. Atoms count as bonded within 1.22 times the sum of their covalent radii plus 0.1 Å, and hollows of different stacking aren't told apart. Wavenumbers are with the slab held still, so by the reduced mass the stretch of a bond to one of its atoms is too low, by up to about half where that atom is much the lighter. The layer is held still too, so the stretch of a heavy atom's bond to one of its light atoms can be several times too low. The layer's copies are spectators, and whatever the equation names is added to them. Every structure has that same count, which stay whole on the slab but are arranged anew, and its energy is taken against the layer alone, as its own search arranged it, which needn't be the lowest way. What is added can squeeze the spectators into the rest of a small cell, which can cost more than on a wide face at this coverage. Only a metal atom that is added, bare or in a complex, may bond to spectators, and not if one of its ligands is their like. Any other bond to one counts as another species, and so as another step. Whether such a layer would form, or last at a process's temperature, isn't tested here.", "the_layer_alone_in_rev-vdW-DF2": {"copies_by_their_bonds": {"F to 1 Ir": 12}}, "known_errors": ["Against 9 binding energies of H, O and small molecules on Ru, Rh and Ir, derived from measurements, the mean absolute error was 0.33 eV (29% of the mean size) in rev-vdW-DF2, 0.49 (43%) in r²SCAN+rVV10, 0.33 (29%) in optB88-vdW and 0.29 (25%) in RPBE. In rev-vdW-DF2, all of them were too strong. RPBE's error is mostly that of NH₃ and two alkanes, which it binds too weakly or not at all. In rev-vdW-DF2, 7 differences between them of over 0.2 eV (0.61 on average) were 25% off, and 100% had the right sign. So rev-vdW-DF2 missed our pass mark (0.2 eV and 25%, with differences under 50% off and 85% right in sign). Trends between faces are barely tested. No measured case had a halogen, a precursor or a large ligand, or was on Mo or a compound.", "That check is of clean faces. Among spectators only two values were checked, water's binding among O on Ru and CO's barrier to burning among O on Rh (with 0.44 of a layer, against the measured 0.5), and the mean absolute error was 0.18 eV (20% of the mean size) in rev-vdW-DF2, 0.33 (37%) in r²SCAN+rVV10, 0.18 (21%) in optB88-vdW and 0.27 (30%) in RPBE. These are too few for a pass.", "A lower arrangement may exist. A fragment that is no step's reactant has seldom had such a start.", "Of 161 random states and tops on covered faces, a search twice as long from another seed found one lower by over 0.1 eV for 29 (18%), by 1.12 eV at most, and only a higher one for 25. It found one for 1 of the 2 that had none.", "In 14 random cases with no spin in the narrower cells, VASP's r²SCAN+rVV10 gave the saddles' heights over their two ends within 0.008 eV of this program's on average (1.0% of their mean size), and 0.04 eV at worst."], "search": "The learned potential PET-MAD relaxed 56 starts, and then 32 changes to the lowest. Some were set aside, as it bonded to a spectator (31 starts); it broke up (16 starts); a spectator rose out of contact with the slab (7 starts). Another learned potential relaxed the lowest again. DFT relaxed 2 of the proposed structures.", "reaction": "2 SiH4(g) → SiH3SiH2* + 1.5 H2(g)", "its_energy_eV": {"covered": {"rev-vdW-DF2": -3.31, "r²SCAN+rVV10": -3.78, "optB88-vdW": -3.16, "RPBE": -1.83, "range": "1.95 eV, 65% of their mean size (0.62 eV without RPBE)", "signs": "agree"}}, "in_rev-vdW-DF2": {"bonded": "Si to 3 Ir; H to 1 Ir (×2); Si to 1 Ir", "bonds_to_the_slab_Å": {"Si1–Ir(s)": [2.37, 2.46, 2.89], "H3–Ir(s)": [1.64], "Si4–Ir(s)": [2.92], "H7–Ir(s)": [1.71]}, "own_bonds_Å": {"Si1–H2": 1.5, "Si1–Si4": 2.34, "Si4–H5": 1.48, "Si4–H6": 1.49, "Si4–H7": 1.65}, "bader_charge_e": 1.28, "bader_charges_e": {"Si1": 1.46, "H2": -0.54, "H3": -0.09, "Si4": 1.95, "H5": -0.55, "H6": -0.56, "H7": -0.38}, "work_function_eV": {"the_layer_alone": 8.29, "with_it": 7.02}, "wavenumbers_cm-1": "83 138 140 192 316 349 414 451 491 543 547 585 603 636 860 1197 1670 1958 2109 2187 2233", "to_the_nearest_spectators_Å": ["H7–F(l) 2.29", "H3–F(l) 2.37", "Si4–F(l) 2.86"], "structure_Å": "Si1 0.00 0.00 1.96; H2 1.14 -0.55 2.76; H3 0.71 1.77 1.65; Si4 -1.82 1.11 2.93; H5 -2.83 0.33 3.68; H6 -1.40 2.38 3.57; H7 -2.69 1.74 1.68; Ir(s) -0.83 -0.89 -0.06; Ir(s) 1.85 -0.89 -0.07; Ir(s) 0.51 1.46 0.05; Ir(s) -2.21 1.45 0.06; F(l) -3.59 3.83 1.91; F(l) 1.88 3.82 1.90; F(l) -3.55 -0.92 1.90"}, "notes": ["On the clean face it relaxed to 2 SiH* + 3 H*."], "run_times": ["a search for a fragment's layers with the learned potential PET-MAD (118 atoms): 2,085 s on 16 vCPUs (AMD EPYC).", "anneals by molecular dynamics, and relaxations with a learned potential, and not DFT (108 atoms): 127 s on one shared H100.", "relaxations with a learned potential, and not DFT, 2 runs (108 to 115 atoms): 1 s each on one shared H100.", "rev-vdW-DF2 relaxation of a slab in our DFT code, 6 runs (108 to 115 atoms): 71 to 402 s each on 16 vCPUs (AMD EPYC, Intel Xeon).", "rev-vdW-DF2 single point on a slab in our DFT code, with a search for lower electronic states, 3 runs (108 to 115 atoms): 63 to 1,073 s each on 16 vCPUs (AMD EPYC, Intel Xeon).", "a search for a fragment's poses with the learned potential PET-MAD (103 atoms): 191 s on 16 vCPUs (AMD EPYC).", "a search for a fragment's poses among spectators with the learned potential PET-MAD (115 atoms): 693 s on 16 vCPUs (AMD EPYC).", "r²SCAN+rVV10 single point on a slab in our DFT code, with a search for lower electronic states, 2 runs (108 to 115 atoms): 305 to 591 s each on 16 vCPUs (AMD EPYC, Intel Xeon).", "optB88-vdW single point on a slab in our DFT code, with a search for lower electronic states, 2 runs (108 to 115 atoms): 67 to 252 s each on 16 vCPUs (AMD EPYC, Intel Xeon).", "RPBE single point on a slab in our DFT code, with a search for lower electronic states, 2 runs (108 to 115 atoms): 52 to 76 s each on 16 vCPUs (AMD EPYC).", "rev-vdW-DF2 force constants of an adsorbate by finite differences in our DFT code, 2 runs (115 atoms): 488 to 693 s each on 16 vCPUs (AMD EPYC)."]}